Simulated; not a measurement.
{"formula": "PbCrO4", "space_group": "P2_1/c", "property": "relaxed structure and ground state", "method": {"name": "HSEsol", "program": "dft", "in_general": "The crystal is relaxed with density functional theory in a plane-wave PAW code, using HSEsol, a hybrid of PBEsol with a quarter of exact exchange at short range, with spin. DFT starts from a learned potential's guess (PET-MAD or PET-OMat) where that lies near the starting structure, and from the starting structure too where the guess goes far. A few collinear magnetic orders are tried wherever a moment survives, and the relaxation keeps the starting symmetry unless such an order lowers it. All this is at 0 K, for perfectly ordered crystals, without zero-point energy, spin–orbit coupling, a Hubbard U or long-range dispersion forces. Here r²SCAN relaxes each crystal first and searches its magnetic orders. HSEsol then relaxes it again on a coarser k-mesh, and its energy is corrected to the usual mesh by the change that r²SCAN shows between the two. In HSE06, where we tested it, that leaves an error of about 2 meV per atom in an insulator, and up to 20 in a metal. Where both functionals give a crystal no moments and a gap of over 0.15 eV, and r²SCAN shows that the coarser mesh displaces its structure, that is corrected in the same way.", "caveats": ["Spin–orbit coupling, which is left out, may narrow this gap. In our tests on 186 insulators with lead, pooled over methods from PBE and r²SCAN to hybrids and G₀W₀, it took 0.3 eV off the gap in the median, and up to 1.4.", "HSEsol keeps HSE06's screening length, which HSE06's authors chose partly by its agreement with 13 solids' measured band gaps, and this crystal may have been among them."]}, "values": {"volume_Å3_per_atom": 14.37, "density_g_per_cm3": 6.22, "formation_energy_eV_per_atom": -1.482, "band_gap_eV": 2.87, "least_direct_gap_eV": 2.95, "magnetic_order": "none"}, "structure": {"cell": {"a": 6.735, "b": 7.384, "c": 8.674, "beta": 126.91}, "sites": [["Pb", "4e", 0.1845, 0.1381, 0.2856], ["Cr", "4e", 0.319, 0.6642, 0.2012], ["O", "4e", 0.1432, 0.6575, 0.6278], ["O", "4e", 0.1922, 0.5091, 0.2475], ["O", "4e", 0.3484, 0.5985, 0.0353], ["O", "4e", 0.403, 0.2103, 0.1138]], "relaxed_in": "HSEsol", "starting_structure": "a measured one from the Crystallography Open Database", "before_relaxation": {"space_group": "P2_1/c", "cell": {"a": 6.799, "b": 7.438, "c": 8.727, "beta": 127.11}, "sites": [["Pb", "4e", 0.1756, 0.1455, 0.2787], ["Cr", "4e", 0.3192, 0.6636, 0.2011], ["O", "4e", 0.1355, 0.6575, 0.6245], ["O", "4e", 0.1964, 0.5042, 0.2538], ["O", "4e", 0.3437, 0.5999, 0.0295], ["O", "4e", 0.396, 0.2141, 0.1141]]}}, "measured": ["Measured at an unlisted temperature: a = 6.799 Å, b = 7.438 Å, c = 8.727 Å and β = 127.11° (Effenberger and Pertlik, Zeitschrift für Kristallographie, 1986; COD 9015975). The relaxed volume is 2.0% smaller. In the measured cell, the relaxed fractional coordinates put every atom within 0.08 Å of its measured place."], "notes_on_the_results": {"notes": ["Relaxed PbCrO₄: space group P2_1/c, 24 atoms in the primitive cell, 14.37 Å³ per atom, 6.22 g/cm³", "Neighbours: Pb has 8 O at 2.47 to 2.87 Å [1 more O at 3.12 Å]. Cr has 4 O (1 at 1.61, 2 at 1.62 and 1 at 1.64 Å) [CrO₄ tetrahedron, angles 105 to 112°]. O1 has 1 Cr at 1.62 Å and 2 Pb at 2.50 and 2.87 Å. O2 has 1 Cr at 1.62 Å and 2 Pb at 2.56 and 2.76 Å. O3 has 1 Cr at 1.64 Å and 2 Pb at 2.47 and 2.55 Å. O4 has 1 Cr at 1.61 Å and 2 Pb at 2.55 and 2.70 Å. The shortest Pb–Cr distance is 3.28 Å.", "Formation energy: −1.482 eV per atom, from fcc Pb (space group Fm-3m), antiferromagnetic bcc Cr (space group Im-3m) and O₂ molecules.", "Magnetism: no moments. No lower state with moments came from a search in r²SCAN, or from a start with high spins in HSEsol.", "r²SCAN had relaxed the crystal to 14.69 Å³ per atom.", "Band gap (HSEsol): 2.87 eV, indirect, from a point near k = (0.45, 0, −0.28) to the zone-boundary point k = (0.5, 0, 0). At their nearest, the two edges' k-points lie 0.29 Å⁻¹ apart. The least direct gap is 2.95 eV, at a point near k = (0.48, 0.01, −0.16). Spin–orbit coupling, which is left out, may narrow this gap. In our tests on 186 insulators with lead, pooled over methods from PBE and r²SCAN to hybrids and G₀W₀, it took 0.3 eV off the gap in the median, and up to 1.4. On this structure r²SCAN's gap is 2.12 eV, and its least direct gap is 2.19 eV. Here k is in the reciprocal axes of the conventional cell."]}, "run_times": {"this_calculation": ["The learned potential PET-OMat, first guess at the structure, which DFT may not use (24 atoms): 9 s on 4 vCPUs (AMD EPYC).", "r²SCAN single point, 2 runs (24 atoms): 10 s (120 k-points) and 20 s (36 k-points, spin-polarised) on 16 vCPUs (AMD EPYC).", "r²SCAN single point (24 atoms, 20 k-points): 24 s on 4 vCPUs (Intel Xeon).", "r²SCAN relaxation, 2 runs (24 atoms): 9 s (120 k-points, 2 steps) and 10 s (36 k-points, 8 steps) on 16 vCPUs (AMD EPYC).", "HSEsol single point, 3 runs (24 atoms, 20 k-points): from 3.5 min to 8.2 min (spin-polarised) on 16 vCPUs, summing to 17 min.", "PBEsol+U single point (24 atoms, 8 k-points, spin-polarised): 22 s on 4 vCPUs (Intel Xeon).", "HSEsol relaxation (24 atoms, 20 k-points, 9 steps): 12 min on 16 vCPUs (AMD EPYC).", "r²SCAN single point with band energies, 3 runs (24 atoms, 36 k-points): from 6 s (bands at 15 k-points) to 14 s (bands at 90 k-points) on 16 vCPUs, summing to 31 s.", "HSEsol single point with band energies (24 atoms, 36 k-points, bands at 2 k-points): 2.1 min on 16 vCPUs (AMD EPYC).", "Together these used 8.7 vCPU-hours."]}}